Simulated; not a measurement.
{"fragment": "cyclo[CCHCHCHCH]", "formula": "C5H4", "covered_by": "N*, 12 in the cell, or 10.3 a nm²", "face": "Al₃Sc(111)", "about": "Part of a network of reactions for the thermal atomic layer deposition of Al3Sc on itself. The slab was cut from the crystal at rev-vdW-DF2's lattice (a = 4.094 Å), and is 7.3 Å thick, with its lowest 50% of atoms held and Al and Sc outermost. In rev-vdW-DF2 it had the lowest surface energy of 9 endings of 5 low-index faces that aren't polar, each in its smallest cell, at chemical potentials midway between those of the film's equilibria with its two neighbouring solids. In rev-vdW-DF2's tests of this slab with Cl, CO and an adatom, a finer k-mesh than the energies' moved an energy of adsorption by up to 0.03 eV (2.3%), a wider cell (where the site was the same) by 0.04 eV (2.8%), and more held layers by 0.11 eV (7.6%), where the percentages are of those energies' mean size.", "method": "Plane-wave PAW DFT in our DFT code. rev-vdW-DF2 made the structures and vibrations, from starts that learned potentials proposed, and r²SCAN+rVV10, optB88-vdW and RPBE are single points on those structures. optB88-vdW is close kin to rev-vdW-DF2, so their agreement shows little. RPBE has no dispersion, so it binds large fragments too weakly, to the slab and to each other. A star marks what is adsorbed. Energies are electronic, with no zero-point energy unless they say so. PET-MAD ran with D3 dispersion. The slab is Al48Sc16, with its lowest 32 atoms held, in a cell of 1.16 nm² by 25 Å, with a dipole correction. Its k-mesh is 2×2 shifted for structures and 3×3 shifted for energies, which are extrapolated from a Gaussian smearing of 0.2 eV. Each energy had a search for lower electronic states. rev-vdW-DF2's also tested for a magnet, and the other methods have spin only where it found one. In a bond or a structure the slab's atoms are marked (s) and the layer's (l), and z is from the slab's highest atom under the layer alone. Atoms count as bonded within 1.22 times the sum of their covalent radii plus 0.1 Å, and hollows of different stacking aren't told apart. Wavenumbers are with the slab held still, so by the reduced mass the stretch of a bond to one of its atoms is too low, by up to about half where that atom is much the lighter. The layer is held still too, so the stretch of a heavy atom's bond to one of its light atoms can be several times too low. The layer's copies are spectators, and whatever the equation names is added to them. Every structure has that same count, which stay whole on the slab but are arranged anew, and its energy is taken against the layer alone, as its own search arranged it, which needn't be the lowest way. What is added can squeeze the spectators into the rest of a small cell, which can cost more than on a wide face at this coverage. Only a metal atom that is added, bare or in a complex, may bond to spectators, and not if one of its ligands is their like. Any other bond to one counts as another species, and so as another step. Whether such a layer would form, or last at a process's temperature, isn't tested here.", "the_layer_alone_in_rev-vdW-DF2": {"copies_by_their_bonds": {"N to 2 Al and 1 Sc": 6, "N to 3 Al and 1 Sc": 5, "N to 3 Al and 2 Sc": 1}, "copies_under_a_slab_atom": 5, "it_rebuilds_the_face": "It moves atoms of the slab by up to about 1.2 Å."}, "known_errors": ["Against 9 binding energies of H, O and small molecules on Ru, Rh and Ir, derived from measurements, the mean absolute error was 0.33 eV (29% of the mean size) in rev-vdW-DF2, 0.49 (43%) in r²SCAN+rVV10, 0.33 (29%) in optB88-vdW and 0.29 (25%) in RPBE. In rev-vdW-DF2, all of them were too strong. RPBE's error is mostly that of NH₃ and two alkanes, which it binds too weakly or not at all. In rev-vdW-DF2, 7 differences between them of over 0.2 eV (0.61 on average) were 25% off, and 100% had the right sign. So rev-vdW-DF2 missed our pass mark (0.2 eV and 25%, with differences under 50% off and 85% right in sign). Trends between faces are barely tested. No measured case had a halogen, a precursor or a large ligand, or was on Mo or a compound.", "That check is of clean faces. Among spectators only two values were checked, water's binding among O on Ru and CO's barrier to burning among O on Rh (with 0.44 of a layer, against the measured 0.5), and the mean absolute error was 0.18 eV (20% of the mean size) in rev-vdW-DF2, 0.33 (37%) in r²SCAN+rVV10, 0.18 (21%) in optB88-vdW and 0.27 (30%) in RPBE. These are too few for a pass.", "A lower arrangement may exist. A fragment that is no step's reactant has seldom had such a start.", "Of 161 random states and tops on covered faces, a search twice as long from another seed found one lower by over 0.1 eV for 29 (18%), by 1.12 eV at most, and only a higher one for 25. It found one for 1 of the 2 that had none.", "In 14 random cases with no spin in the narrower cells, VASP's r²SCAN+rVV10 gave the saddles' heights over their two ends within 0.008 eV of this program's on average (1.0% of their mean size), and 0.04 eV at worst."], "search": "The learned potential PET-MAD relaxed 64 starts, and then 32 changes to the lowest. Some were set aside, as one of the slab's atoms left its site (13 starts); it bonded to a spectator (6 starts); two spectators came within bonding distance (1 start). Another learned potential relaxed the lowest again. DFT relaxed 3 of the proposed structures.", "reaction": "5 CH4(g) → cyclo[CCHCHCHCH]* + 8 H2(g)", "its_energy_eV": {"covered": {"rev-vdW-DF2": 4.1, "r²SCAN+rVV10": 4.76, "optB88-vdW": 3.96, "RPBE": 5.71, "range": "1.75 eV, 38% of their mean size (0.80 eV without RPBE)", "signs": "agree"}, "clean": {"rev-vdW-DF2": 4.89, "r²SCAN+rVV10": 5.65, "optB88-vdW": 4.85, "RPBE": 6.45}}, "rise_from_the_clean_face_eV": {"rev-vdW-DF2": -0.79, "r²SCAN+rVV10": -0.89, "optB88-vdW": -0.89, "RPBE": -0.74, "range": "0.15 eV, 18% of their mean size (0.10 eV without RPBE)", "signs": "agree"}, "in_rev-vdW-DF2": {"bonded": "C to 1 Al and 1 Sc (×2); C to 1 Sc (×3)", "bonded_on_the_clean_face": "C to 1 Al and 1 Sc; C to 1 Sc (×4)", "bonds_to_the_slab_Å": {"C1–Al(s)": [1.98], "C1–Sc(s)": [2.47], "C2–Al(s)": [2.35], "C2–Sc(s)": [2.53], "C4–Sc(s)": [2.62], "C6–Sc(s)": [2.58], "C8–Sc(s)": [2.47]}, "own_bonds_Å": {"C1–C2": 1.45, "C2–H3": 1.1, "C2–C4": 1.44, "C4–H5": 1.09, "C4–C6": 1.4, "C6–H7": 1.09, "C1–C8": 1.42, "C6–C8": 1.43, "C8–H9": 1.09}, "bader_charge_e": "not given, as its basins were doubtful", "work_function_eV": {"the_layer_alone": 4.42, "with_it": 4.31}, "wavenumbers_cm-1": "91 154 180 226 259 361 601 665 773 787 825 837 865 885 1007 1021 1051 1107 1163 1280 1324 1368 1427 2983 3073 3114 3131", "to_the_nearest_spectators_Å": ["H3–N(l) 2.54", "C1–N(l) 2.97", "C1–N(l) 3.07"], "structure_Å": "C1 0.00 0.00 1.43; C2 1.43 -0.08 1.65; H3 2.03 -1.01 1.62; C4 1.85 1.04 2.45; H5 2.86 1.23 2.81; C6 0.71 1.82 2.72; H7 0.69 2.74 3.29; C8 -0.41 1.19 2.10; H9 -1.42 1.59 2.09; Sc(s) 0.93 1.90 0.15; Al(s) -0.61 -0.53 -0.38; Al(s) 2.34 -0.53 -0.47; N(l) 3.87 -1.37 -0.09; N(l) -0.47 1.14 -1.28; N(l) 0.86 -1.57 -1.07"}, "doubts": ["Some of these results are doubtful; see the notes after them."], "notes_on_the_results": {"doubts": ["cyclo[CCHCHCHCH]*, with the layer, moves an atom of the slab by about 1.46 Å, so it doesn't simply lie on the face as that was cut."]}, "run_times": ["a search for a fragment's layers with the learned potential PET-MAD (84 atoms): 2,096 s on 16 vCPUs (AMD EPYC).", "anneals by molecular dynamics, and relaxations with a learned potential, and not DFT (76 atoms): 122 s on one shared H100.", "relaxations with a learned potential, and not DFT, 2 runs (76 to 85 atoms): 1 to 2 s each on one shared H100.", "rev-vdW-DF2 relaxation of a slab in our DFT code, 8 runs (76 to 85 atoms): 57 to 338 s each on 16 vCPUs (AMD EPYC, Intel Xeon).", "rev-vdW-DF2 single point on a slab in our DFT code, with a search for lower electronic states, 4 runs (76 to 85 atoms): 39 to 422 s each on 16 vCPUs (AMD EPYC, Intel Xeon).", "a search for a fragment's poses with the learned potential PET-MAD (73 atoms): 649 s on 16 vCPUs (AMD EPYC).", "a search for a fragment's poses among spectators with the learned potential PET-MAD (85 atoms): 607 s on 16 vCPUs (Intel Xeon).", "r²SCAN+rVV10 single point on a slab in our DFT code, with a search for lower electronic states, 2 runs (76 to 85 atoms): 71 to 82 s each on 16 vCPUs (AMD EPYC).", "optB88-vdW single point on a slab in our DFT code, with a search for lower electronic states, 2 runs (76 to 85 atoms): 29 to 38 s each on 16 vCPUs (AMD EPYC, Intel Xeon).", "RPBE single point on a slab in our DFT code, with a search for lower electronic states, 2 runs (76 to 85 atoms): 27 to 28 s each on 16 vCPUs (AMD EPYC).", "rev-vdW-DF2 force constants of an adsorbate by finite differences in our DFT code, 2 runs (85 atoms): 297 to 590 s each on 16 vCPUs (AMD EPYC)."]}